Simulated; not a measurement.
{"formula": "TiBr2", "space_group": "C2/m", "property": "relaxed structure and ground state", "method": {"name": "revPBE+D3", "program": "dft", "in_general": "The crystal is relaxed with density functional theory in a plane-wave PAW code, using revPBE+D3, with spin. That is revPBE, a GGA functional, with the D3(BJ) correction for dispersion forces. DFT starts from a learned potential's guess (PET-MAD or PET-OMat) where that lies near the starting structure, and from the starting structure too where the guess goes far. A few collinear magnetic orders are tried wherever a moment survives, and the relaxation keeps the starting symmetry unless such an order lowers it. All this is at 0 K, for perfectly ordered crystals, without zero-point energy, spin–orbit coupling or a Hubbard U."}, "values": {"volume_Å3_per_atom": 22.22, "density_g_per_cm3": 5.17, "formation_energy_eV_per_atom": -1.118, "band_gap_eV": 0.1, "least_direct_gap_eV": 0.21, "magnetic_order": "none"}, "structure": {"cell": {"a": 14.064, "b": 3.375, "c": 6.093, "beta": 112.78}, "sites": [["Ti", "4i", 0.2472, 0, 0.3064], ["Br", "4i", 0.1389, 0, 0.8172], ["Br", "4i", 0.396, 0, 0.7146]], "relaxed_in": "revPBE+D3", "starting_structure": "a calculated one from the Materials Project", "before_relaxation": {"space_group": "P-3m1", "cell": {"a": 3.881, "c": 6.424}, "sites": [["Ti", "1a", 0, 0, 0], ["Br", "2d", "1/3", "2/3", 0.2349]]}}, "notes_on_the_results": {"notes": ["Relaxed TiBr₂: space group C2/m, 6 atoms in the primitive cell, 22.22 Å³ per atom, 5.17 g/cm³", "The crystal began in space group P-3m1 with 3 atoms in the primitive cell, and lost some of that symmetry.", "Neighbours: Ti has 6 Br at 2.56 to 2.77 Å and 4 Ti (2 at 2.88 and 2 at 3.37 Å) [TiBr₆ octahedron, angles 80 to 112°]. Br1 has 3 Ti (2 at 2.63 and 1 at 2.77 Å). Br2 has 3 Ti (1 at 2.56 and 2 at 2.59 Å).", "The strongest bonds, judged by their lengths, form layers, and the shortest contact between those is Br–Br at 3.57 Å.", "Formation energy: −1.118 eV per atom, from ω-Ti (space group P6/mmm; revPBE+D3 puts this form 19 meV per atom lower than hcp Ti) and solid Br₂ (space group Cmce).", "Magnetism: no moments. This structure was reached by a start whose moments died as it relaxed, and no other start with spin was tried on it.", "This is the lowest state found from 17 collinear starts. On the structure to which parallel spins first relaxed, rougher runs with fewer k-points give the states these energies in meV per Ti, by the share of Ti–Ti pairs that are opposed: 2/3 at 3.54 Å, 1/3 at 6.13 Å and half at 6.35 Å (1.2 μB on Ti), −74; 2/3 at 3.54 Å, 1/3 at 6.13 Å and all at 6.35 Å (1.2 μB on Ti), −74; 2/3 at 3.54 Å, 1/3 at 6.13 Å and none at 6.35 Å (1.2 μB on Ti), −73; 2/3 at 3.54 Å, 2/3 at 6.13 Å and all at 6.35 Å (1.2 μB on Ti), −56; parallel (1.1 μB on Ti), 0. With each relaxed and with the full k-points, this state lies 324 meV per Ti below parallel spins. Parallel spins relaxed to another structure, so that difference includes the change of structure. The list leaves out further states, from −53 up.", "Band gap (revPBE+D3): 0.10 eV, indirect, from a point near k = (1, 0.13, 0) to a point near k = (0.01, 0.14, −0.5). The least direct gap is 0.21 eV, at a point near k = (1, 0.13, 0). Here k is in the reciprocal axes of the conventional cell."]}, "run_times": {"this_calculation": ["revPBE+D3 single point, 26 runs: from 3 s (3 atoms, 196 k-points, spin-polarised) to 9 s (12 atoms, 96 k-points, spin-polarised, light settings) on 4 vCPUs, summing to 2.2 min.", "revPBE+D3 single point (12 atoms, 128 k-points, spin-polarised, light settings): 6 s on 16 vCPUs (AMD EPYC).", "revPBE+D3 relaxation, 5 runs: from 3 s (3 atoms, 243 k-points, spin-polarised, 2 steps) to 53 s (12 atoms, 150 k-points, 2 steps) on 4 vCPUs, summing to 79 s.", "revPBE+D3 relaxation, 5 runs (spin-polarised): from 7 s (6 atoms, 288 k-points, 5 steps) to 64 s (12 atoms, 150 k-points, 14 steps) on 16 vCPUs, summing to 2.8 min.", "revPBE+D3 single point with band energies, 3 runs (6 atoms, 200 k-points): from 4 s (bands at 15 k-points) to 38 s (bands at 284 k-points) on 4 vCPUs (Intel Xeon), summing to 50 s.", "s-dftd3, D3 dispersion energies at several volumes (12 atoms): 2 s on 4 vCPUs (AMD EPYC).", "Together these used 63 vCPU-minutes."]}}